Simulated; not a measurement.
{"formula": "Zn12Bi", "space_group": "I4/mmm", "property": "orbital make-up of the electronic states", "method": {"name": "r²SCAN, with Löwdin's projections of the states", "program": "our DFT code", "known_error": "In our tests on 61 crystals, our DFT code and VASP agreed within 0.05 eV on a centre and 1 point on a share nine times in ten, but another choice of orbitals often changes a share by 10 to 60% of itself, and typically moves a centre by 0.1 eV, or by 0.3 for an early metal's d and 0.7 for a metal's p."}, "notes": ["Our DFT code projects the states on free atoms' orbitals, made orthogonal by Löwdin's method, and our own script averages over energy, so counts and shares are approximate.", "A shell's centre is the mean energy of the middle 80% of its filled states, over all its element's atoms, and its marks are the means around their 10% and 90% points. Its count includes its share of the bonds, so a formally empty shell has one too.", "In our tests against measurement (in arXiv:1505.05245 and arXiv:2007.11150), r²SCAN put the d states of Zn and Cd 1.6 to 3.2 eV too high.", "Energies are from the Fermi level, and states are counted down to −17 eV. A shell may have gaps between its marks, so its centre is a mean and needn't be a level. Weight in a distant band can pull a mark far out, and the centre too.", "Densities of states are of both spins, and are converged to about 5%, except beside narrow peaks and in dips. Those at the Fermi level are averaged over about 0.1 eV, so beside a steep edge they take in its tail.", "These states are calculated without spin–orbit coupling, which would split Bi 6p."], "caution": "Some of these results are doubtful; see the notes after them.", "structure": {"cell": {"a": 8.927, "c": 5.167}, "sites": [["Zn", "8f", 0.25, 0.25, 0.25], ["Zn", "8i", 0.3551, 0, 0], ["Zn", "8j", 0.2695, 0.5, 0], ["Bi", "2a", 0, 0, 0]], "relaxed_in": "r²SCAN", "starting_structure": "a calculated one from the Alexandria database"}, "values": {"filled_shells": {"Zn 3d": {"electrons_per_atom": 10.0, "centre_eV": -7.98, "lower_mark_eV": -8.7, "upper_mark_eV": -7.4}, "Bi 6s": {"electrons_per_atom": 2.0, "centre_eV": -11.59, "lower_mark_eV": -12.5, "upper_mark_eV": -6.6}, "Bi 6p": {"electrons_per_atom": 3.9, "centre_eV": -3.89, "lower_mark_eV": -7.8, "upper_mark_eV": -1.3}}, "states_at_the_fermi_level_per_eV_per_atom": 0.3, "mean_states_per_eV_per_atom_in_ranges_from_the_fermi_level": {"−1.5 to 0 eV": 0.27, "−0.3 to 0 eV": 0.3, "0 to 0.3 eV": 0.25, "0 to 1.5 eV": 0.3}, "shares_at_the_fermi_level_percent": {"Bi 6p": 11, "Zn 3d": 2, "the rest": 87}, "states_at_the_fermi_level_per_eV_per_atom_of_its_element": {"Zn 3d": 0.008, "Bi 6s": 0.002, "Bi 6p": 0.43}}, "ground_state": {"method": "r²SCAN", "program": "our DFT code", "energy_above_hull_meV_per_atom": 95, "magnetic_order": "none"}, "notes_on_the_results": {"notes": ["Within 1.5 eV of the Fermi level the density of states, per eV and atom and averaged over about 0.1 eV, is highest (0.36) at +1.45 eV. Within 1.5 eV of the Fermi level it is lowest (0.21) at −1.35 eV.", "The rest of the states lies in shells that aren't named, such as most elements' outer s, or in no orbital, as between the atoms. At the Fermi level it is so large that the named shells are a poor description. Most metals' empty p shells aren't projected on, so their neighbours' counts and shares take in part of that weight."]}, "run_times": {"this_property": ["Our DFT code, r²SCAN single point with density of states (13 atoms, 8×8×8 k-mesh, 15×15×15 k-mesh for the density of states): 31 s on 16 vCPUs (AMD EPYC)."]}}